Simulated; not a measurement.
{"series": "N at one Si vacancy (at Si136, a vacancy of Si) in a stack of nitrided SiO₂ on the polar faces of 4H-SiC, by the number of passivating atoms", "what_changes": "the number of passivating atoms", "about": "These values are gathered from the members' own records, and the series may have further members that aren't given here. A pair of members is compared in the methods that have both. The methods disagree on it if two put it in opposite orders, each by more than any stated margin, and it's otherwise too close to tell if one is within that margin. Signs are counted likewise. A percentage is null where the mean size is within the margin. Agreement between methods doesn't show that they're right.", "quantities": [{"quantity": "the energy that passivation takes up, in eV, with atoms exchanged with their elements and the Fermi level at mid-gap in 4H-SiC", "methods_and_checks": ["Plane-wave PAW DFT, with waves that fade out about a cutoff of 510 eV and end at 561, the one k-point (¼, ¼, ¼) and 0.01 eV of Gaussian smearing. The meta-GGA r²SCAN and the screened hybrid HSE06 each relaxed all the atoms, at a fixed lattice. The learned potential PET-MAD proposed the forms. Each defect is in its lowest held charge, and a group such as OH is whole unless a note says otherwise. A layer's band edges are calculated apart, in the same functional on a k-mesh, and lined up by the potential at its inner atoms. They are the bulk material's, and lack a thin layer's confinement, though a monolayer's are those of the lone sheet. A crystal's have r²SCAN's shift from spin–orbit coupling, which nothing else has, and a glass's lie in the tails of its bands. Against 10 measured activation energies of H₂'s reaction with dangling bonds and of the H's loss, with zero-point terms, HSE06 was 0.35 eV off on average (16% of their size). That missed our marks, but beat predicting no change between like cases. The others' mean misses were: HISS 0.36 eV (17%), r²SCAN 0.39 eV (18%). At the Si and Ge of a channel, its barriers counted from H₂ in the gas were on average 0.33 eV too low (21%), and its energies to free an H atom 0.48 eV too high (18%). Some of the measured barriers count from H₂ dissolved in the oxide, which could move that first error by 0.1 eV (6%) either way. Those are all in Si, SiGe, SiC or SiO₂, and no other material's, passivant's or step's energy was checked. r²SCAN's anharmonic X–H stretches were on average 2.6% from 12 measured ones, some of them on free surfaces. That failed our check, as it did no better between like cases than predicting no change. Against 10 measured levels of dangling bonds at Si and SiC under SiO₂, HSE06 was 0.58 eV off on average (28% of the gap). That failed our check, as it did no better between like cases than predicting no change. On Si its +1/0 levels were on average 0.31 eV too low (28%), and its 0/−1 levels 0.13 eV too high (12%). On SiC those of a C adatom over a second-layer C, which may not be the measured centre, were 2.01 eV too high (62%). On the hollow site, which was tried afterwards, its +1/0 level was 0.43 eV too low (13%), and its 0/−1 level 0.92 eV too high (28%). Against 46 measured levels of main-group defects in bulk crystals, placed in the middle of such stacks' channels, HSE06 gave a value for 43, and was 0.13 eV off on average (7% of the gap). That missed our marks, but beat predicting no change between like cases. Against 24 measured levels of transition metals placed likewise, HSE06 was 0.18 eV off on average (13% of the gap). That passed our check. Against 9 measured levels in insulators, which are less surely assigned, HSE06 gave a value for 7, and was 0.54 eV off on average (8% of the insulator's calculated gap), mostly too low. That missed our marks, but beat predicting no change between like cases. Against 36 measured valence offsets at insulators, HSE06 was 0.73 eV off on average (36% of their size), mostly too low. That missed our marks, but beat predicting no change between like cases. HSE06's isotropic hyperfine couplings were a median of 22% from 9 measured ones. That missed our marks, but beat predicting no change between like cases."], "members": [{"member": "N in place of C beside it", "note": "At mid-gap HSE06 has the charge +1 when bare, and −1 with the passivant. Bare: In HSE06's charge +2, +1 and 0 a neighbouring C has moved into the vacant site and left its own, which makes another defect. So a level between such a charge and another joins two different defects. Bare: In HSE06's charge +2 and +1 the defect's rebonding has left Si139 short of a bond, about 3 Å away and 3.2 Å into the 4H-SiC from interface 1, the Si face, (0001), of 4H-SiC under nitrided SiO₂. A carrier on such an atom counts as staying at the defect, but the place given and the model of the images don't follow it there. With the passivant: In HSE06's charge +3 and +2 a neighbouring C has moved into the vacant site and left its own, which makes another defect. So a level between such a charge and another joins two different defects. With the passivant: In HSE06 these atoms have left their sites in the clean stack, by up to 2.5 Å: in charge +3 and +1, C122. The energies and levels of such a charge include that rearrangement. With the passivant: In HSE06's charge +3 and +2 the defect's rebonding has left Si139 short of a bond, about 3 Å away and 3.1 Å into the 4H-SiC from interface 1, the Si face, (0001), of 4H-SiC under nitrided SiO₂. A carrier on such an atom counts as staying at the defect, but the place given and the model of the images don't follow it there. ", "HSE06": -2.14, "HISS": -2.7, "r²SCAN": -2.95}, {"member": "2 N in place of 2 C beside it", "note": "At mid-gap HSE06 has the charge +1 when bare, and −1 with the passivant. Bare: In HSE06's charge +2, +1 and 0 a neighbouring C has moved into the vacant site and left its own, which makes another defect. So a level between such a charge and another joins two different defects. Bare: In HSE06's charge +2 and +1 the defect's rebonding has left Si139 short of a bond, about 3 Å away and 3.2 Å into the 4H-SiC from interface 1, the Si face, (0001), of 4H-SiC under nitrided SiO₂. A carrier on such an atom counts as staying at the defect, but the place given and the model of the images don't follow it there. ", "HSE06": -5.23, "HISS": -5.94, "r²SCAN": -6.0}, {"member": "3 N in place of 3 C beside it", "note": "At mid-gap HSE06 has the charge +1 when bare, and −1 with the passivant. Bare: In HSE06's charge +2, +1 and 0 a neighbouring C has moved into the vacant site and left its own, which makes another defect. So a level between such a charge and another joins two different defects. Bare: In HSE06's charge +2 and +1 the defect's rebonding has left Si139 short of a bond, about 3 Å away and 3.2 Å into the 4H-SiC from interface 1, the Si face, (0001), of 4H-SiC under nitrided SiO₂. A carrier on such an atom counts as staying at the defect, but the place given and the model of the images don't follow it there. ", "HSE06": -8.76, "HISS": -9.61, "r²SCAN": -9.5}, {"member": "4 N in place of 4 C beside it", "note": "At mid-gap HSE06 has the charge +1 when bare, and 0 with the passivant. Bare: In HSE06's charge +2, +1 and 0 a neighbouring C has moved into the vacant site and left its own, which makes another defect. So a level between such a charge and another joins two different defects. Bare: In HSE06's charge +2 and +1 the defect's rebonding has left Si139 short of a bond, about 3 Å away and 3.2 Å into the 4H-SiC from interface 1, the Si face, (0001), of 4H-SiC under nitrided SiO₂. A carrier on such an atom counts as staying at the defect, but the place given and the model of the images don't follow it there. ", "HSE06": -11.9, "HISS": -12.81, "r²SCAN": -12.52}], "agreement": {"margin": 0.05, "all methods": {"on_each_member's_sign": {"agree": 4, "disagree": 0}, "on_each_pair's_order": {"agree": 6, "disagree": 0}}, "HISS against HSE06": {"on_each_member's_sign": {"agree": 4, "disagree": 0}, "on_each_pair's_order": {"agree": 6, "disagree": 0}, "mean_difference": -0.757, "mean_absolute_difference_as_percent_of_the_mean_size": 10.8, "mean_absolute_difference_in_changes_between_members_as_percent_of_their_mean_size": 3.6}, "r²SCAN against HSE06": {"on_each_member's_sign": {"agree": 4, "disagree": 0}, "on_each_pair's_order": {"agree": 6, "disagree": 0}, "mean_difference": -0.735, "mean_absolute_difference_as_percent_of_the_mean_size": 10.5, "mean_absolute_difference_in_changes_between_members_as_percent_of_their_mean_size": 1.8}}}, {"quantity": "the level 0/−1 with the passivant, in eV over the valence edge of 4H-SiC", "methods_and_checks": ["Plane-wave PAW DFT, with waves that fade out about a cutoff of 510 eV and end at 561, the one k-point (¼, ¼, ¼) and 0.01 eV of Gaussian smearing. The meta-GGA r²SCAN and the screened hybrid HSE06 each relaxed all the atoms, at a fixed lattice. The learned potential PET-MAD proposed the forms. Each defect is in its lowest held charge, and a group such as OH is whole unless a note says otherwise. A layer's band edges are calculated apart, in the same functional on a k-mesh, and lined up by the potential at its inner atoms. They are the bulk material's, and lack a thin layer's confinement, though a monolayer's are those of the lone sheet. A crystal's have r²SCAN's shift from spin–orbit coupling, which nothing else has, and a glass's lie in the tails of its bands. Against 10 measured activation energies of H₂'s reaction with dangling bonds and of the H's loss, with zero-point terms, HSE06 was 0.35 eV off on average (16% of their size). That missed our marks, but beat predicting no change between like cases. The others' mean misses were: HISS 0.36 eV (17%), r²SCAN 0.39 eV (18%). At the Si and Ge of a channel, its barriers counted from H₂ in the gas were on average 0.33 eV too low (21%), and its energies to free an H atom 0.48 eV too high (18%). Some of the measured barriers count from H₂ dissolved in the oxide, which could move that first error by 0.1 eV (6%) either way. Those are all in Si, SiGe, SiC or SiO₂, and no other material's, passivant's or step's energy was checked. r²SCAN's anharmonic X–H stretches were on average 2.6% from 12 measured ones, some of them on free surfaces. That failed our check, as it did no better between like cases than predicting no change. Against 10 measured levels of dangling bonds at Si and SiC under SiO₂, HSE06 was 0.58 eV off on average (28% of the gap). That failed our check, as it did no better between like cases than predicting no change. On Si its +1/0 levels were on average 0.31 eV too low (28%), and its 0/−1 levels 0.13 eV too high (12%). On SiC those of a C adatom over a second-layer C, which may not be the measured centre, were 2.01 eV too high (62%). On the hollow site, which was tried afterwards, its +1/0 level was 0.43 eV too low (13%), and its 0/−1 level 0.92 eV too high (28%). Against 46 measured levels of main-group defects in bulk crystals, placed in the middle of such stacks' channels, HSE06 gave a value for 43, and was 0.13 eV off on average (7% of the gap). That missed our marks, but beat predicting no change between like cases. Against 24 measured levels of transition metals placed likewise, HSE06 was 0.18 eV off on average (13% of the gap). That passed our check. Against 9 measured levels in insulators, which are less surely assigned, HSE06 gave a value for 7, and was 0.54 eV off on average (8% of the insulator's calculated gap), mostly too low. That missed our marks, but beat predicting no change between like cases. Against 36 measured valence offsets at insulators, HSE06 was 0.73 eV off on average (36% of their size), mostly too low. That missed our marks, but beat predicting no change between like cases. HSE06's isotropic hyperfine couplings were a median of 22% from 9 measured ones. That missed our marks, but beat predicting no change between like cases."], "members": [{"member": "N in place of C beside it", "note": "Bare: In HSE06's charge +2, +1 and 0 a neighbouring C has moved into the vacant site and left its own, which makes another defect. So a level between such a charge and another joins two different defects. Bare: In HSE06's charge +2 and +1 the defect's rebonding has left Si139 short of a bond, about 3 Å away and 3.2 Å into the 4H-SiC from interface 1, the Si face, (0001), of 4H-SiC under nitrided SiO₂. A carrier on such an atom counts as staying at the defect, but the place given and the model of the images don't follow it there. With the passivant: In HSE06's charge +3 and +2 a neighbouring C has moved into the vacant site and left its own, which makes another defect. So a level between such a charge and another joins two different defects. With the passivant: In HSE06 these atoms have left their sites in the clean stack, by up to 2.5 Å: in charge +3 and +1, C122. The energies and levels of such a charge include that rearrangement. With the passivant: In HSE06's charge +3 and +2 the defect's rebonding has left Si139 short of a bond, about 3 Å away and 3.1 Å into the 4H-SiC from interface 1, the Si face, (0001), of 4H-SiC under nitrided SiO₂. A carrier on such an atom counts as staying at the defect, but the place given and the model of the images don't follow it there. ", "HSE06": 1.51, "HISS": 1.94, "TASK": 1.08, "r²SCAN": 1.09}, {"member": "2 N in place of 2 C beside it", "note": "Bare: In HSE06's charge +2, +1 and 0 a neighbouring C has moved into the vacant site and left its own, which makes another defect. So a level between such a charge and another joins two different defects. Bare: In HSE06's charge +2 and +1 the defect's rebonding has left Si139 short of a bond, about 3 Å away and 3.2 Å into the 4H-SiC from interface 1, the Si face, (0001), of 4H-SiC under nitrided SiO₂. A carrier on such an atom counts as staying at the defect, but the place given and the model of the images don't follow it there. ", "HSE06": 1.54, "HISS": 1.96, "TASK": 1.1, "r²SCAN": 1.14}, {"member": "3 N in place of 3 C beside it", "note": "Bare: In HSE06's charge +2, +1 and 0 a neighbouring C has moved into the vacant site and left its own, which makes another defect. So a level between such a charge and another joins two different defects. Bare: In HSE06's charge +2 and +1 the defect's rebonding has left Si139 short of a bond, about 3 Å away and 3.2 Å into the 4H-SiC from interface 1, the Si face, (0001), of 4H-SiC under nitrided SiO₂. A carrier on such an atom counts as staying at the defect, but the place given and the model of the images don't follow it there. ", "HSE06": 1.56, "HISS": 1.98, "TASK": 1.13, "r²SCAN": 1.18}], "agreement": {"margin": 0.05, "HISS against HSE06": {"on_each_member's_sign": {"agree": 3, "disagree": 0}, "on_each_pair's_order": {"agree": 0, "disagree": 0, "too_close_to_tell": 3}, "mean_difference": 0.423, "mean_absolute_difference_as_percent_of_the_mean_size": 27.5, "mean_absolute_difference_in_changes_between_members_as_percent_of_their_mean_size": null}, "TASK against HSE06": {"on_each_member's_sign": {"agree": 3, "disagree": 0}, "on_each_pair's_order": {"agree": 0, "disagree": 0, "too_close_to_tell": 3}, "mean_difference": -0.433, "mean_absolute_difference_as_percent_of_the_mean_size": 28.2, "mean_absolute_difference_in_changes_between_members_as_percent_of_their_mean_size": null}, "r²SCAN against HSE06": {"on_each_member's_sign": {"agree": 3, "disagree": 0}, "on_each_pair's_order": {"agree": 0, "disagree": 0, "too_close_to_tell": 3}, "mean_difference": -0.4, "mean_absolute_difference_as_percent_of_the_mean_size": 26.0, "mean_absolute_difference_in_changes_between_members_as_percent_of_their_mean_size": null}}}, {"quantity": "the level −1/−2 with the passivant, in eV over the valence edge of 4H-SiC", "methods_and_checks": ["Plane-wave PAW DFT, with waves that fade out about a cutoff of 510 eV and end at 561, the one k-point (¼, ¼, ¼) and 0.01 eV of Gaussian smearing. The meta-GGA r²SCAN and the screened hybrid HSE06 each relaxed all the atoms, at a fixed lattice. The learned potential PET-MAD proposed the forms. Each defect is in its lowest held charge, and a group such as OH is whole unless a note says otherwise. A layer's band edges are calculated apart, in the same functional on a k-mesh, and lined up by the potential at its inner atoms. They are the bulk material's, and lack a thin layer's confinement, though a monolayer's are those of the lone sheet. A crystal's have r²SCAN's shift from spin–orbit coupling, which nothing else has, and a glass's lie in the tails of its bands. Against 10 measured activation energies of H₂'s reaction with dangling bonds and of the H's loss, with zero-point terms, HSE06 was 0.35 eV off on average (16% of their size). That missed our marks, but beat predicting no change between like cases. The others' mean misses were: HISS 0.36 eV (17%), r²SCAN 0.39 eV (18%). At the Si and Ge of a channel, its barriers counted from H₂ in the gas were on average 0.33 eV too low (21%), and its energies to free an H atom 0.48 eV too high (18%). Some of the measured barriers count from H₂ dissolved in the oxide, which could move that first error by 0.1 eV (6%) either way. Those are all in Si, SiGe, SiC or SiO₂, and no other material's, passivant's or step's energy was checked. r²SCAN's anharmonic X–H stretches were on average 2.6% from 12 measured ones, some of them on free surfaces. That failed our check, as it did no better between like cases than predicting no change. Against 10 measured levels of dangling bonds at Si and SiC under SiO₂, HSE06 was 0.58 eV off on average (28% of the gap). That failed our check, as it did no better between like cases than predicting no change. On Si its +1/0 levels were on average 0.31 eV too low (28%), and its 0/−1 levels 0.13 eV too high (12%). On SiC those of a C adatom over a second-layer C, which may not be the measured centre, were 2.01 eV too high (62%). On the hollow site, which was tried afterwards, its +1/0 level was 0.43 eV too low (13%), and its 0/−1 level 0.92 eV too high (28%). Against 46 measured levels of main-group defects in bulk crystals, placed in the middle of such stacks' channels, HSE06 gave a value for 43, and was 0.13 eV off on average (7% of the gap). That missed our marks, but beat predicting no change between like cases. Against 24 measured levels of transition metals placed likewise, HSE06 was 0.18 eV off on average (13% of the gap). That passed our check. Against 9 measured levels in insulators, which are less surely assigned, HSE06 gave a value for 7, and was 0.54 eV off on average (8% of the insulator's calculated gap), mostly too low. That missed our marks, but beat predicting no change between like cases. Against 36 measured valence offsets at insulators, HSE06 was 0.73 eV off on average (36% of their size), mostly too low. That missed our marks, but beat predicting no change between like cases. HSE06's isotropic hyperfine couplings were a median of 22% from 9 measured ones. That missed our marks, but beat predicting no change between like cases."], "members": [{"member": "N in place of C beside it", "note": "Bare: In HSE06's charge +2, +1 and 0 a neighbouring C has moved into the vacant site and left its own, which makes another defect. So a level between such a charge and another joins two different defects. Bare: In HSE06's charge +2 and +1 the defect's rebonding has left Si139 short of a bond, about 3 Å away and 3.2 Å into the 4H-SiC from interface 1, the Si face, (0001), of 4H-SiC under nitrided SiO₂. A carrier on such an atom counts as staying at the defect, but the place given and the model of the images don't follow it there. With the passivant: In HSE06's charge +3 and +2 a neighbouring C has moved into the vacant site and left its own, which makes another defect. So a level between such a charge and another joins two different defects. With the passivant: In HSE06 these atoms have left their sites in the clean stack, by up to 2.5 Å: in charge +3 and +1, C122. The energies and levels of such a charge include that rearrangement. With the passivant: In HSE06's charge +3 and +2 the defect's rebonding has left Si139 short of a bond, about 3 Å away and 3.1 Å into the 4H-SiC from interface 1, the Si face, (0001), of 4H-SiC under nitrided SiO₂. A carrier on such an atom counts as staying at the defect, but the place given and the model of the images don't follow it there. ", "HSE06": 2.1, "HISS": 2.58, "TASK": 1.68, "r²SCAN": 1.73}, {"member": "2 N in place of 2 C beside it", "note": "Bare: In HSE06's charge +2, +1 and 0 a neighbouring C has moved into the vacant site and left its own, which makes another defect. So a level between such a charge and another joins two different defects. Bare: In HSE06's charge +2 and +1 the defect's rebonding has left Si139 short of a bond, about 3 Å away and 3.2 Å into the 4H-SiC from interface 1, the Si face, (0001), of 4H-SiC under nitrided SiO₂. A carrier on such an atom counts as staying at the defect, but the place given and the model of the images don't follow it there. ", "HSE06": 2.2, "HISS": 2.65, "TASK": 1.8, "r²SCAN": 1.83}], "agreement": {"margin": 0.05, "HISS against HSE06": {"on_each_member's_sign": {"agree": 2, "disagree": 0}, "on_each_pair's_order": {"agree": 1, "disagree": 0}, "mean_difference": 0.465, "mean_absolute_difference_as_percent_of_the_mean_size": 21.6, "mean_absolute_difference_in_changes_between_members_as_percent_of_their_mean_size": 30.0}, "TASK against HSE06": {"on_each_member's_sign": {"agree": 2, "disagree": 0}, "on_each_pair's_order": {"agree": 1, "disagree": 0}, "mean_difference": -0.41, "mean_absolute_difference_as_percent_of_the_mean_size": 19.1, "mean_absolute_difference_in_changes_between_members_as_percent_of_their_mean_size": 20.0}, "r²SCAN against HSE06": {"on_each_member's_sign": {"agree": 2, "disagree": 0}, "on_each_pair's_order": {"agree": 1, "disagree": 0}, "mean_difference": -0.37, "mean_absolute_difference_as_percent_of_the_mean_size": 17.2, "mean_absolute_difference_in_changes_between_members_as_percent_of_their_mean_size": 0.0}}}]}